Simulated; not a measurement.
{"formula": "Zn2FeV3O8", "space_group": "R-3m", "property": "relaxed structure and formation energy", "method": {"name": "r²SCAN+U (U = 2.5 eV on Fe and 1 eV on V)", "program": "dft", "known_error": "On oxides and halides with a U in our tests, it missed measured formation enthalpies by 0.03 eV per atom and volumes by 1% on average. Its competing phases and elements may have used any of our builds. Put on one zero, their energies agreed within 0.13 meV per atom in nine of ten, but about one magnetic run in fifty ended in another state."}, "notes": ["A learned potential took the relaxation's first steps, and DFT finished it. No distortion of lower symmetry was looked for, except any that an order of spins or orbitals brings, so the crystal may be unstable against one.", "The hull is built from a list of measured and predicted phases of these elements, in the same method. Most of those were relaxed by a learned potential and then loosely by DFT, which in a few left the potential's cell as it was.", "The energies of the metals with a U, and of O₂, F₂ and Cl₂, each have a shift that is fitted to measured formation enthalpies.", "A label such as O1 counts that element's sites, in the structure's order.", "The formation energy is relative to hcp Zn, Fe's fitted energy, V's fitted energy and O₂'s fitted energy.", "Our list of phases has no other structure of this formula, so none was compared.", "In our tests on oxides, the gap in r²SCAN with a U missed measured ones by 0.5 eV on average, and was about as often too wide as too narrow.", "r²SCAN+U can choose the wrong magnetic order, or give one to a crystal that really has none."], "caution": "Some of these results are doubtful; see the notes after them.", "values": {"formation_energy_eV_per_atom": -2.18, "energy_above_hull_meV_per_atom": 1, "band_gap_eV": 0.87, "gap_is_direct": false, "least_direct_gap_eV": 1.04, "density_g_per_cm3": 5.2, "volume_Å3_per_atom": 10.66, "magnetic_order": "ferrimagnetic", "kind_of_order_is_decided_in_this_method": true, "net_moment_μB_per_formula_unit": 1.0, "dimensions_of_bonding": 3, "is_polar": false, "nearest_neighbours_Å": {"Zn–O": 1.96, "V–O": 2.01, "Fe–O": 2.03}, "neighbours": {"Zn": "4 O (3 at 1.96 and 1 at 2.00 Å) [ZnO₄ tetrahedron]", "Fe": "6 O at 2.03 Å [FeO₆ octahedron, angles 85 to 95°]", "V": "6 O (2 at 2.01 and 4 at 2.03 Å) [VO₆ octahedron, angles 85 to 95°]", "O1": "1 Zn at 2.00 Å and 3 V at 2.01 Å", "O2": "1 Zn at 1.96 Å, 2 V at 2.03 Å and 1 Fe at 2.03 Å"}, "shortest_distances_of_other_pairs_Å": {"V–V": 2.98, "Fe–V": 2.98, "Zn–V": 3.48, "Zn–Fe": 3.49, "Zn–Zn": 3.62}, "lowest_mixture_of_other_formulas": [{"formula": "ZnV2O4", "space_group": "I4_1/a", "share_of_atoms": 0.667, "formation_energy_eV_per_atom": -2.34, "structure_is_from": "the Materials Project"}, {"formula": "Zn2Fe3VO8", "space_group": "R-3m", "share_of_atoms": 0.333, "formation_energy_eV_per_atom": -1.864, "structure_is_by_analogy": true}], "energy_above_that_mixture_meV_per_atom": 1}, "structure": {"cell": {"a": 5.951, "c": 14.595}, "sites": [["Zn", "6c", 0, 0, 0.3758], ["Fe", "3a", 0, 0, 0], ["V", "9d", 0.5, 0, 0.5], ["O", "6c", 0, 0, 0.2387], ["O", "18h", 0.1539, 0.8461, 0.0867]], "relaxed_in": "r²SCAN+U (U = 2.5 eV on Fe and 1 eV on V)", "before_relaxation": {"source": "a guess, made by putting other elements into another crystal's structure, and relaxing or resizing it with learned potentials", "space_group": "R-3m", "cell": {"a": 5.923, "c": 14.557}, "sites": [["Zn", "6c", 0, 0, 0.3763], ["Fe", "3a", 0, 0, 0], ["V", "9d", 0.5, 0, 0.5], ["O", "6c", 0, 0, 0.2408], ["O", "18h", 0.1545, 0.8455, 0.0886]]}}, "notes_on_the_results": {"notes": ["Through its 4 O, Zn shares corners with 3 Fe and 9 V. Through its 6 O, Fe shares edges with 6 V, and corners with 6 Zn. Through its 6 O, V shares edges with 2 Fe and 4 V, and corners with 6 Zn.", "The relaxed crystal is itself among the listed phases, one built by analogy with a form of Zn₂FeCr₃O₈.", "Occupations of the d shells' natural orbitals, out of 1 for each spin, with U = 2.5 eV on Fe and 1 eV on V: Fe, majority 1.00 × 3, 0.99 × 2 and minority 0.27 × 2, 0.10, 0.09 × 2; V, majority 0.98, 0.94, 0.26 × 2, 0.16 and minority 0.22 × 2, 0.09, 0.08 × 2.", "The electrons with a U may settle in several states, and this is the lowest that a search found in this cell.", "The band gap is indirect, from a point near k = (0, 0.3, 1.37) to the zone-boundary point k = (0.5, 0, 0.5). Both edges of the gap belong to the majority spin. The least direct gap within one spin lies at a point near k = (0.22, 0.22, 1.44). Here k is in the reciprocal axes of the conventional cell."]}, "run_times": {"relaxation_and_ground_state": ["The learned potential PET-OMat, first guess at the structure, which DFT may not use (14 atoms): 11 s on 4 vCPUs (AMD EPYC).", "r²SCAN+U single point, 13 runs: from 9 s (14 atoms, 4×4×4 k-mesh, light settings) to 33 s (14 atoms, 320 k-points, spin-polarised) on 4 vCPUs (AMD EPYC), summing to 3.8 min.", "r²SCAN+U single point, 5 runs (28 atoms, 32 k-points, spin-polarised, light settings): 14 to 18 s each on 16 vCPUs (AMD EPYC), summing to 79 s.", "r²SCAN+U search for the lowest filling of the orbitals, 2 runs (14 atoms, 16 k-points, spin-polarised, light settings): 8 to 36 s each on 4 vCPUs (AMD EPYC).", "r²SCAN+U relaxation (14 atoms, 4×4×4 k-mesh, spin-polarised, 6 steps): 27 s on 4 vCPUs (AMD EPYC).", "r²SCAN+U relaxation, 3 runs (spin-polarised): from 12 s (14 atoms, 5×5×5 k-mesh, 5 steps) to 39 s (28 atoms, 36 k-points, 6 steps) on 16 vCPUs (AMD EPYC), summing to 83 s.", "r²SCAN+U single point with band energies, 2 runs (14 atoms, 320 k-points, spin-polarised): 13 s (bands at 42 k-points) and 18 s (bands at 103 k-points) on 16 vCPUs (AMD EPYC).", "Together these used 72 vCPU-minutes."]}}